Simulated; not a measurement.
{"film": "amorphous In–Zn oxide (In:Zn = 5:1)", "defect": "one added H", "method": "Plane-wave PAW DFT in VASP 6.6.1, with the potentials In_d, Ga_d_GW, Zn, O and H, at 450 eV, in a periodic amorphous cell of about 72 metal atoms, made self-consistent at the one k-point (¼, ¼, ¼). Each run begins with a rough one in PBEsol, which in a charged cell gives a BRMIX warning, as it starts from neutral atoms. Every run is a single point at a structure that r²SCAN relaxed in our DFT code, in a cell that a learned potential had quenched. A defect's structure is a minimum from a search about one site. It needn't be the lowest there, nor its charge the stable one. The cell has one defect for about 100 O, and a uniform background cancels any charge. Its O are matched to the perfect film's by the least movement, which also names any vacant site, and a distance from the defect is from the nearest of that site and its H. r²SCAN and LAK are meta-GGAs, and HSE06 is a screened hybrid. A shift is a core electron's binding energy, as XPS sees it, less its element's mean in the perfect cell. An initial-state shift has no hole, and is that of the depth of r²SCAN's 1s level, for the metals too. A shift with the hole comes from the cost in total energy of taking an electron from one atom's O 1s, In 3d, Ga 2p or Zn 2p shell and out of the cell, while the valence electrons relax, without spin, and the atoms and the other core electrons are held. That cost less the 1s level's depth is set against its mean over eight O, or two atoms of that metal, drawn at random from the perfect cell, and the difference is added to the initial-state shift. A defect's cell is aligned with the perfect one on the levels of the half of the atoms that lie furthest from the defect. The atoms described are any hydroxyl's O, the nearest metal to any H on metal and, where electrons are trapped, the nearby metal or pair of metals whose spheres gain most s electrons in r²SCAN. Beside an H, those must also match the metals that hold the electrons in our DFT code. If that leaves no O or no metal, the most changed one is added, which is that within 4 Å whose 1s level the defect moves most, up or down. In, Ga and Zn count as bonded to O within 2.65, 2.35 and 2.5 Å, and to H within 2.45, 2.2 and 2.25, and H to O within 1.3.", "film's_making": "The film is modelled by 7 cubic, periodic and stoichiometric cells of 174 atoms, with no surface and no hydrogen of their own. A learned potential cooled each from a melt, at 30 K/ps from 1,900 to 700 K, at no pressure. Most compositions were cooled more slowly, but those like this one then tend to crystallise. 1 more of this film's cells was dropped for beginning to crystallise. r²SCAN relaxed the cells to zero pressure, though a cube keeps a shear stress of about 1 GPa, and aged them: it put a vacancy (neutral, and +2) or a proton at each O, or a hydride beside each metal atom, relaxed, undid that and relaxed again, and kept any form that was over 0.04 eV lower with no O–O or metal–metal bond. A wider search can still find lower ones. A sputtered or ALD film isn't made so, and its structure may differ.", "known_errors": "An initial-state shift can have the wrong sign beside a defect: in our first 450 or so defects, r²SCAN's hole added 0.4 to 1.0 eV at a hydroxyl, and took 0.3 to 1.0 eV from a metal with trapped electrons, 0.2 ± 0.1 from a hydride's metal and 0.1 ± 0.2 from an O beside a vacancy. Beside a charged defect that was alone, with no free carriers, the shifts would be roughly 0.2 eV higher for each positive charge and lower for each negative one, which can be 100% of them, and that isn't added. The few drawn atoms leave the zero of the shifts with a hole unsure by about 0.04 eV, or 8% of a shift of 0.5 eV. In five defects' cells, a cutoff of 600 eV or four k-points moved r²SCAN's shifts by at most 0.01 eV, or 2% of their mean size. Between gases, such shifts were within about 5% of those of PySCF with all electrons, though each metal had only two or three gases. No larger cell was tried, and no second code has repeated a film.", "lab_check": "Against hydroxyls' measured O 1s shifts in eight crystalline hydroxides and oxyhydroxides, r²SCAN's were 14% (0.16 eV) off on average, mostly too small, which passes our bar of 25%. LAK's and HSE06's were 12% off. In amorphous InGaZnO₄, ZnGa₂O₄ and ZnAl₂O₄, seven separations of O 1s from a metal's line, less the same in that metal's own oxide, were 92% (0.23 eV) off in r²SCAN, which misses that bar, though the sources themselves scatter by 0.1 to 0.3 eV. The shifts of metal–metal bonds in GaSe and InSe had the right sign and were 33% too small, but are too few for a test. No shift at a vacancy or a hydride was checked.", "series": "XPS shifts: added H atoms in amorphous In–Zn oxide (In:Zn = 5:1)", "cell": {"name": "cell 2, site 88", "atoms_with_no_defect": "In60 Zn12 O102", "side_Å": 13.31, "film's_density_g/cm³": 6.63}, "charge": "−1", "hydrogen_is": "H on metal", "atoms_within_4_Å_of_the_defect_or_described_below,_by_their_numbers_in_this_cell,_xyz_in_Å": "H 174: 0.00 0.00 0.00; In 48: 1.11 -1.01 -1.21; In 16: -1.01 -1.79 1.09; Zn 64: -0.91 1.17 -2.13; O 130: 0.58 -2.56 0.08; O 162: -2.44 -0.28 1.19; O 88: -0.05 -0.36 -2.79; O 79: -0.76 2.62 -0.77; O 102: 2.81 -0.36 -0.28; Zn 61: 2.56 0.40 1.41; O 113: -0.18 -1.04 2.90; O 75: -2.72 0.83 -1.26; O 131: 1.39 1.78 2.21; In 35: 0.65 3.04 0.70; In 8: -2.55 1.87 0.54; In 46: -0.55 0.96 3.22; O 167: -1.31 2.50 2.08; O 134: -2.34 -2.66 -0.48; In 55: -3.72 -1.09 -0.62", "about_this_form": ["A wider search in r²SCAN has since found a lower form at this site and charge.", "This form came from a search for H on metal, which usually isn't the lowest at this charge: in r²SCAN a hydroxyl beside a metal–metal bond is often lower."], "atoms": [{"line": "O 1s of atom 130", "is": "the most changed O within 4 Å", "neighbours_(and_how_many_O_each_metal_has)": "In at 2.04 Å (5 O), In at 2.05 Å (5 O), In at 2.09 Å (4 O)", "from_the_defect_Å": 2.63, "in_the_perfect_film": "In at 2.00 Å (5 O), In at 2.07 Å (5 O), In at 2.09 Å (5 O)", "moved_from_there_Å": 0.54, "initial-state_shift_in_r²SCAN_eV": -0.43, "of_which_the_change_from_the_perfect_film_eV": -0.32, "shift_with_the_hole_eV": {"r²SCAN": -0.3, "LAK": -0.32, "HSE06": -0.34}}, {"line": "In 3d of atom 48", "is": "the nearest metal to an H on metal", "neighbours": "O at 2.05, 2.07, 2.09 and 2.11 Å; H at 1.93 Å; nearest metal Zn at 3.11 Å", "from_the_defect_Å": 1.93, "in_the_perfect_film": "O at 2.04, 2.07, 2.07, 2.07 and 2.35 Å; nearest metal In at 3.17 Å", "moved_from_there_Å": 0.53, "initial-state_shift_in_r²SCAN_eV": -0.71, "of_which_the_change_from_the_perfect_film_eV": -0.19, "shift_with_the_hole_eV": {"r²SCAN": -0.77, "LAK": -0.87, "HSE06": -0.8}}], "other_atoms_within_4_Å": {"columns": "the atom (and its neighbours), its distance from the defect in Å, its initial-state shift in r²SCAN, and the change in that from the perfect film, in eV", "rows": ["In 16 (5 O and 1 H, was 5 O) 2.33 -0.32 -0.11", "Zn 64 (4 O) 2.59 -0.09 0.02", "O 162 (In4) 2.73 -0.24 -0.20", "O 88 (InZn2) 2.82 -0.64 -0.21", "O 79 (In3Zn) 2.84 0.18 0.01", "O 102 (InZn2) 2.85 -0.61 -0.07", "Zn 61 (4 O) 2.95 -0.35 -0.02", "O 113 (In3) 3.08 0.02 0.05", "O 75 (In3Zn) 3.11 0.16 0.15", "O 131 (In3Zn) 3.16 0.29 0.02", "In 35 (5 O, was 4 O) 3.18 -0.03 0.07", "In 8 (6 O) 3.21 0.17 0.24", "In 46 (5 O) 3.40 0.10 0.13", "O 167 (In3Zn, was In2Zn) 3.51 0.05 0.26", "O 134 (In4) 3.57 0.18 -0.20", "In 55 (6 O) 3.92 0.29 -0.09"]}, "initial-state_shifts_in_r²SCAN_of_the_cell's_102_O": {"mean_change_from_the_perfect_film_of_the_10_within_4_Å_eV": -0.05, "greatest_eV": {"here": 0.68, "at_the_same_sites_in_the_perfect_film": 0.62}, "number_over_+0.8_eV": {"here": 0, "at_the_same_sites_in_the_perfect_film": 0}}, "rough_addition_to_the_shifts_beside_the_defect_if_it_were_alone,_with_no_background_or_free_carriers,_as_a_point_charge_in_the_film's_calculated_static_permittivity_eV": -0.16, "mean_seconds_for_one_hole_on_16_vCPUs,_with_the_last_two_starting_from_r²SCAN's_orbitals": {"the start in PBEsol": 265, "r²SCAN": 394, "LAK": 590, "HSE06": 2661}, "run_times": ["r²SCAN ground state, with core levels and field gradients, in VASP, 2 runs (174 to 175 atoms): 462 to 627 s each on 16 vCPUs (AMD EPYC, Intel Xeon).", "single points with a core hole in r²SCAN, then LAK, then HSE06, in VASP, 2 runs (175 atoms): 3,481 to 4,340 s each on 16 vCPUs (AMD EPYC).", "LAK ground state, with core levels and field gradients, in VASP (175 atoms): 887 s on 16 vCPUs (AMD EPYC).", "HSE06 ground state, with core levels and field gradients, in VASP (175 atoms): 2,277 s on 16 vCPUs (Intel Xeon)."]}